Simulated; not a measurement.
{"formula": "Sr3Zn2Ga4", "space_group": "P-6m2", "property": "electric field gradients and quadrupole couplings", "method": {"name": "r²SCAN", "program": "dft", "known_error": "In our tests on 74 crystals, 83 quadrupole couplings of various elements lay typically 10% from the measured ones, and within 25% four times in five, though small ones can be far off."}, "caution": "Some of these results are doubtful; see the notes after them.", "structure": {"cell": {"a": 4.336, "c": 28.359}, "sites": [["Sr", "2g", 0, 0, 0.0837], ["Sr", "2g", 0, 0, 0.2513], ["Sr", "2g", 0, 0, 0.4154], ["Zn", "1c", "1/3", "2/3", 0], ["Zn", "1e", "2/3", "1/3", 0], ["Zn", "2h", "1/3", "2/3", 0.3334], ["Ga", "1d", "1/3", "2/3", 0.5], ["Ga", "1f", "2/3", "1/3", 0.5], ["Ga", "2h", "1/3", "2/3", 0.1662], ["Ga", "2i", "2/3", "1/3", 0.1675], ["Ga", "2i", "2/3", "1/3", 0.3331]], "relaxed_in": "r²SCAN", "starting_structure": "a calculated one from the Alexandria database"}, "values": {"sites": null}, "ground_state": {"method": "r²SCAN", "program": "dft", "energy_above_hull_meV_per_atom": 17, "magnetic_order": "none"}, "notes_on_the_results": {"notes": ["The gradients are for atoms at rest. Vzz is the tensor's principal value of largest size, in 10²¹ V/m², and η its asymmetry. C_Q is the size of eQVzz/h, for ⁶⁹Ga, which has spin 3/2 and Q = +171 mb (Stone, IAEA, INDC(NDS)-0833, 2021). A site's number counts its element's sites in the structure's order. None is given as a value, since a gradient at Ga didn't settle.", "At Ga1, Vzz = +2.94 along c and η = 0, so ⁶⁹Ga has C_Q = 12.1 MHz and its NQR line at 6.07 MHz. A coarser mesh of k-points changes it by 8%.", "At Ga2, Vzz = +5.72 along c and η = 0, so ⁶⁹Ga has C_Q = 23.7 MHz and its NQR line at 11.8 MHz.", "At Ga3, Vzz = +3.48 along c and η = 0, so ⁶⁹Ga has C_Q = 14.4 MHz and its NQR line at 7.18 MHz. A coarser mesh of k-points changes it by 15%.", "At Ga4, Vzz = +5.02 along c and η = 0, so ⁶⁹Ga has C_Q = 20.7 MHz and its NQR line at 10.4 MHz. A coarser mesh of k-points changes it by 9%.", "The gradient at Ga5 didn't settle, since its Vzz of about +0.88 changes by 0.50 on a coarser mesh of k-points.", "By Löwdin's projections, Ga2's p orbital along the axis of Vzz holds 0.78 electrons, and the two across it 0.76 each on average; Ga3's p orbital along the axis of Vzz holds 0.84 electrons, and the two across it 0.76 each on average; Ga4's p orbital along the axis of Vzz holds 0.81 electrons, and the two across it 0.76 each on average. These counts move charge from anions to cations, so they compare only between sites with like neighbours, and to about 0.03 electron. In our tests an imbalance of under 0.2 electron followed the gradient poorly.", "Vzz at other sites: Sr1 −2.36, Sr2 −1.72, Sr3 −1.78, Zn1 +2.81, Zn2 +2.93, Zn3 +6.46.", "At another element's site that isn't called unsure, a coarser mesh of k-points may change the gradient by up to a quarter, or by 0.04 × 10²¹ V/m² where it is small."]}, "run_times": {"this_property": ["r²SCAN single point with electric field gradients, 2 runs (18 atoms): 28 s (288 k-points) and 38 s (675 k-points) on 16 vCPUs (Intel Xeon).", "r²SCAN single point (18 atoms, 288 k-points): 54 s on 16 vCPUs (Intel Xeon).", "Together these used 32 vCPU-minutes."]}}